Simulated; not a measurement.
{"formula": "HfFe2P2", "space_group": "P-3m1", "property": "optical response and colour of a metal", "method": {"name": "r²SCAN", "program": "dft", "known_error": "In our tests on 21 metals, its reflectance near 633 nm missed the measured one by 4 percentage points in the median, but by 19 to 28 in copper, TiN and AuAl₂, and in an earlier test by 38 in VN."}, "notes": ["The spectrum is that of independent particles, without local fields or spin–orbit coupling. The free electrons' damping isn't calculated, but taken as 0.1 eV. The transitions between bands are smeared by 0.1 eV, and their lifetimes, which would smooth peaks and dips, are left out.", "A reflectance is a flat surface's at normal incidence, and the colour is that of its mirror reflection in daylight. They and ε are means over polarisations. The film is free-standing and has that mean ε, and the sunlight is AM1.5G. The sphere is far smaller than the wavelength, and a value for a range is a mean over photon energy.", "These are the figures of the magnetic order that is given, and can change much with that order. The plasma energy and colour can be far off if the moments are false. Its magnetic order, with its orbitals, has less symmetry than the structure, and so adds to any difference between polarisations. Domains, or warmth, would average that part out.", "The lowest plasmon is taken as the first energy at which ε₁ rises through zero with an ε₂ under 2, or under 5 if that zero is sharp. The strongest peak of energy loss can lie far higher. Over 8 eV ε₁ often grazes zero, so the plasmon can be many eV wide, and another zero could have counted. Its energy hasn't been tested against measurement.", "The remaining notes are on the crystal's structure and ground state.", "r²SCAN puts the magnetic metals Cr, Fe and Co too low in energy beside many of their compounds, so one that has been made can seem unstable, most of all where that element is among its competing phases.", "r²SCAN can give a metal moments that are too large, or that the real one lacks, and can choose the wrong order."], "caution": "The crystal's structure or ground state is in some doubt; see the notes after the results.", "structure": {"cell": {"a": 3.748, "c": 5.943}, "sites": [["Hf", "1a", 0, 0, 0], ["Fe", "2d", "1/3", "2/3", 0.3519], ["P", "2d", "1/3", "2/3", 0.7348]], "relaxed_in": "r²SCAN", "starting_structure": "a calculated one from the Alexandria database"}, "values": {"unscreened_plasma_energy_of_free_electrons_eV": 2.74, "polarisation_of_plasmon_and_onset": "along c", "lowest_plasmon_eV": 8.31, "interband_onset_eV": null, "reflectance_percent": {"450 nm": 42, "550 nm": 44, "633 nm": 49, "650 nm": 50}, "permittivity_at_633_nm": {"ε1": 1.1, "ε2": 15}, "interband_ε2": {"0.5 eV": 52, "0.75 eV": 39, "1 eV": 30, "1.25 eV": 26, "1.5 eV": 26, "2 eV": 15, "3 eV": 13, "5 eV": 9.9}, "colour_CIELAB": {"L*": 73, "a*": 3, "b*": 3, "C*": 5}, "sunlight_absorbed_by_an_opaque_piece_percent": 48, "daylight_through_a_10_nm_film_percent": 32, "width_of_hyperbolic_range_eV": null, "absorption_of_a_small_sphere_in_water_um2_per_um3": {"400 to 700 nm": 16, "700 to 1350 nm": 5.5}, "mean_interband_ε2_from_800_to_2500_nm": 33}, "ground_state": {"method": "r²SCAN", "program": "dft", "energy_above_hull_meV_per_atom": 58, "magnetic_order": "antiferromagnetic"}, "notes_on_the_results": {"notes": ["The free electrons' plasma energy is 2.74 eV (2.7 across c and 2.8 along c). The plasmon is given for light polarised along c, where the crystal conducts best. That polarisation's ε₁ first rises through zero at 1.34 eV, but with an ε₂ of 21 that is too damped to count as a plasmon. The lowest zero that is sharp, or has little loss, is the plasmon at 8.31 eV.", "For light polarised along c, the ε₂ of the transitions between bands is already over 1 at 0.3 eV, the lowest energy that is looked at, so no onset is given. A clear window, in which it stays under 1 just above the plasmon, is looked for only where the plasmon lies under 5 eV.", "At 633 nm, by axis, ε is 0.22 + 15i across c and 2.8 + 16i along c. Depending on the polarisation, the reflectance runs from 45 to 51%, a contrast of 6 points.", "The absorption of a small sphere of it in water has no strong, clear peak between 0.5 and 5 eV, but rises to 43 μm² per μm³ by 5 eV. The sphere's plasmon needs ε₁ near −3.5 and a small ε₂.", "From 0.55 eV to 2.13 eV, ε₁ is negative for one polarisation and positive for another, and that is the widest of several such stretches. But to count as hyperbolic it has to be larger in size than ε₂ in both, and no such range is 0.05 eV wide. Within that stretch it comes nearest at 1.80 eV, where ε is −2.8 + 18i across c and 2.7 + 17i along c.", "The order of its spins splits polarisations that the structure makes alike, so its contrast between polarisations and any hyperbolic range may owe something to that order, and aren't given as values.", "The remaining notes are on the crystal's structure and ground state.", "In its magnetic order, a distortion strains the crystal by up to 0.5%, which is averaged out in the structure that is given."]}, "run_times": {"this_property": ["r²SCAN single point with independent-particle optics (10 atoms, 1,152 k-points, 145 bands, k·p interpolation between the k-points, spin-polarised): 3.9 min on 16 vCPUs (AMD EPYC)."]}}